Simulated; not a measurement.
{"formula": "Sr2MgWO6", "space_group": "I4/m", "property": "point defect", "of": {"defect": "Mg on Sr's site"}, "method": {"name": "r²SCAN supercell at one k-point, searched from several starting structures in PBEsol, corrected for its size, and set against HSE06's band edges", "program": "VASP 6.6.1, with our DFT code for the band edges and the permittivity, and pydefect 0.10.1 for the correction", "known_error": "This sort of defect wasn't checked systematically, but donors' levels deeper than 0.1 eV were 0.4 eV from measured ones on average, and anion vacancies' 0.6 eV; formation energies were 0.5 eV off for Schottky and Frenkel pairs, nearly all in halides, and a like calculation of neutral oxygen vacancies was 0.8 eV off."}, "notes": ["Charges from +4 to −2 were calculated, in a supercell of 60 atoms whose images lie 9.7 Å apart. There, at one mean-value k-point, away from Γ, VASP relaxed 23 defect structures with PBEsol, and then, with r²SCAN, the best at each charge that the defect held. A relaxation stops, often at its first step in the second functional, once it is predicted to gain under 4 meV more in the first or 8 meV in the second, and that gain is counted. One that runs out of steps may have up to 50 meV left. The size correction (after Kumagai and Oba) uses a static permittivity of 19 to 22 by axis.", "O₂ is taken as no richer than at 1000 K and 1 bar, and all else is at 0 K.", "The remaining notes are on the crystal's structure and ground state.", "In a wide-gap oxide of Ti, V, Nb, Ta, Mo or W, the gap in r²SCAN is typically 0 to 15% below the measured edge of absorption, by our tests."], "caution": "Some of these results are doubtful; see the notes after them.", "structure": {"cell": {"a": 5.57, "c": 7.971}, "sites": [["Sr", "4d", 0, 0.5, 0.25], ["Mg", "2a", 0, 0, 0], ["W", "2b", 0, 0, 0.5], ["O", "4e", 0, 0, 0.259], ["O", "8h", 0.2238, 0.2946, 0]], "relaxed_in": "r²SCAN", "starting_structure": "a calculated one from the Materials Project"}, "values": {"host_band_gap_eV": 4.46, "stable_charges": [2, 0], "further_charges_may_be_stable": true, "transition_levels": [{"charges": "+2/0", "above_valence_band_eV": 0.82, "below_conduction_band_eV": 3.63}], "formation_energy_with_fermi_level_at_valence_band_top_eV": {"+2": 0.03, "0": 1.68, "-1": 6.3}, "formation_energy_with_fermi_level_in_mid_gap_eV": 1.68, "growth_for_these_energies": {"favours_the_defect": "most", "chemical_potentials_from_elements_at_0_K_eV": {"Mg": -2.47, "Sr": -3.42}, "in_equilibrium_with": ["solid MgO from the Materials Project", "solid SrWO₄ from the Materials Project"]}, "opposite_growth": {"chemical_potentials_from_elements_at_0_K_eV": {"Mg": -5.11, "Sr": -4.85}, "in_equilibrium_with": ["solid Sr₃WO₆ from the Materials Project"], "adds_to_formation_energy_eV": 1.21}}, "ground_state": {"method": "r²SCAN", "program": "our DFT code", "energy_above_hull_meV_per_atom": 0, "magnetic_order": "none"}, "notes_on_the_results": {"notes": ["Aligned by the mean electrostatic potential, HSE06's valence-band top lies 0.74 eV below r²SCAN's, and its conduction-band bottom 0.38 eV above r²SCAN's, whose gap is 3.34 eV with the supercell's settings. These values leave out spin–orbit coupling, which narrows the ground state's gap by 0.02 eV. Unless it is said below, a deep level stays put while those edges move, so its depth changes by that edge's shift.", "The level (+2/0) takes more than one electron at once (negative U), and there the charge +1 lies 0.16 eV higher with its hole self-trapped (and its self-interaction taken out). No negative state was found to be stable in the gap (though the crossing (0/−1) lies only 0.17 eV inside the conduction band).", "At a charge of 0, it has 6 O at 2.07 to 2.72 Å, where Sr had 12 O at 2.61 to 3.01 Å (of which 6 O are now 3.30 to 3.56 Å away), and lies 0.8 Å off the site. At a charge of +2, it has 7 O at 2.08 to 2.92 Å, where Sr had 12 O at 2.61 to 3.01 Å (of which 5 O are now 2.99 to 3.48 Å away), and lies 0.7 Å off the site, and one O atom has moved 1.6 Å towards the defect's site, and two O have formed a bond of 1.51 Å.", "The following capture's numbers are only for information, and aren't settled, since one of its two states is never stable. At a charge of +1 the defect can capture an electron from the conduction-band bottom, which frees 3.80 eV. The atoms then move, by 3.3 amu^½ Å in mass-weighted distance, and give 1.41 eV to phonons, so the emission peaks at 2.39 eV. Of that relaxation, 0.37 eV is the correction for the cell's size, mostly for the ions' polarisation beyond it. The motion and its forces are only those within the cell. By the forces that set off that motion, the phonons' mean energy is 54 meV, and so the Huang–Rhys factor is 26. That makes the band 0.65 eV wide at half its height in the cold, and 0.74 eV at 300 K. The two states' parabolas cross 1.0 eV up, which is the classical barrier to capture without light. Any error in HSE06's gap passes into these energies. This capture is at the level (+1/0), 0.66 eV above the valence-band top and 3.80 eV below the conduction-band bottom. That isn't among the levels above, since the state at a charge of +1 misses being stable by 0.16 eV where it comes nearest. In that state the hole traps itself. It is shared by two O, which close from 2.66 to 2.31 Å and hold 45% and 42% of its orbital.", "These further numbers aren't settled. A state at a charge of +3 isn't counted, since this method can't put a further, loosely held hole on the same footing as the trapped first one. If it is counted, then by r²SCAN's own states, at +4, +3, +2, 0 and −1, without the trapped one, (+3/+2) lies 0.64 eV above the valence-band top.", "With the Fermi level at the valence-band top, the formation energy is 1.02 eV at a charge of +1. By these runs that charge is never stable.", "At a charge of −1, where it isn't stable, the last carriers may be the band's own, which only so small a cell holds near the defect. By this method, but for the move of the valence-band top to HSE06's, the last hole at a charge of +2 is bound hardly more deeply, if at all, than one that traps itself in the perfect crystal, which gains 0.57 eV with its self-interaction avoided. So it may belong or pass to the host, and that charge may not be stable. An electron that might trap itself beside it wasn't sought. This Mg has no valence electron left to give once the defect's charge is 0, so at +2 the further holes are on the host's atoms. Only the nearest neighbours are listed, so longer bonds may be left out. In such a compound of W, HSE06's gap may be too wide as well as too narrow, and the levels' depths err with it. The edges' error also passes into the formation energies of charged states, and of those with a shallow or localised carrier."]}, "run_times": {"this_property": ["Our DFT code, HSE06 single point with band energies (10 atoms, 4×4×4 k-mesh, bands at 5 k-points): 20 s on 16 vCPUs (AMD EPYC).", "Our DFT code, r²SCAN single point with band energies (10 atoms, 6×6×6 k-mesh, bands at 4 k-points): 6 s on 4 vCPUs (AMD EPYC).", "Our DFT code, r²SCAN DFPT Γ-point phonons, permittivity and Born charges with their ground state (10 atoms, 4×4×4 k-mesh, further k-points of its own for the field's response): 9 s on 16 vCPUs (AMD EPYC).", "pydefect, finite-size charge corrections, 37 runs: 2 to 5 s each on 4 vCPUs (AMD EPYC), summing to 99 s.", "Its runs, timed or not, include those on the perfect crystal, and any on an element, but not those behind its hull of competing phases."]}}